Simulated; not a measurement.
{"reaction": "Zr(MeCp)(NH2)3 → Zr(MeCp)(NH2)2 + NH2", "what": "Loss of NH2 from triamido(methylcyclopentadienyl)zirconium as a radical, in the gas", "ligands": {"MeCp": "methylcyclopentadienyl", "NH2": "amido"}, "about": "Each species is calculated as one uncharged molecule in vacuum, in its lowest form found, whatever its form in a real solid, liquid or vapour. Molecules are chosen to fill series, and some have never been made.", "series": ["Loss of NH2 from M(MeCp)(NH2)3 as a radical, in the gas", "Loss of X from Zr(MeCp)X3 as a radical, in the gas", "Loss of NH2 from Zr(NH2)3Z as a radical, in the gas"], "method": {"program": "The DFT code, in Gaussian basis sets, with all electrons and scalar relativity (X2C).", "structures": "Shapes, conformers and spins were searched with the learned potential OrbMol-v2. The lowest few of each spin were then relaxed in PBE0-D3(BJ), which also gave the harmonic vibrations. That used x2c-TZVPPall on C and H, and the energies' basis on other atoms.", "energies": "Single points on those structures, each with a search for lower electronic states, in x2c-TZVPPall (quadruple zeta from K on) with added diffuse functions, and with no counterpoise correction. Open shells are unrestricted, and so is a singlet where that lowers it. Each species has the spin that is lowest in ωB97M-V, which is the main method. ωB97M(2) is a double hybrid. Its second-order term can fail badly for a partly filled d shell, above all in the first row.", "CCSD(T)": "On restricted Hartree–Fock orbitals, in x2c-TZVPPall, plus MP2's change on going to x2c-QZVPPall with added diffuse functions. Hf to Hg instead have cc-pwCVTZ-PP and cc-pwCVQZ-PP, with core potentials. The valence is correlated, with any shells just under it, and the rest is frozen. It isn't extrapolated to a complete basis.", "thermal_terms": "An ideal gas at 1 bar, of rigid rotors with PBE0-D3(BJ)'s unscaled harmonic vibrations. The entropy of modes under about 100 cm⁻¹ is damped by Grimme's formula. Only one conformer counts, so entropies and free energies of floppy molecules are rough. All the methods share these terms, and the spin–orbit shift.", "charges_and_bond_orders": "Intrinsic charges and spin populations come from the DFT code's own form of intrinsic atomic orbitals, and bond orders are Wiberg–Mayer indices in similar orbitals.", "spin_orbit_coupling": "Its shift is that of self-consistent two-component PBE0, in a triple-zeta basis with spin–orbit core potentials on heavy atoms. A light degenerate radical has its first-order lowering instead, and a free F, Cl or Br atom has its hydride's shift plus that lowering (an atom's from the DFT code's built-in PBE atom)."}, "check_against_measurements": "This reaction counts as unchecked, as the check had too few cases like it. On 30 measured transition metals' bond enthalpies (nearly all to F, Cl or methyl, and none of them to Zr or Hf), ωB97M-V is off by a mean of 18 kJ/mol (4.8%), and passes the marks that were set beforehand.", "check_of_the_search": "Of 139 random reactions that were searched again, with 2.5 times the effort and other random starts, 0 of 263 species and 2 of 32 saddles came out over 4 kJ/mol lower. The largest fall in a barrier was 41 kJ/mol (13%). The reaction enthalpies moved by a mean of 0.1 kJ/mol (0.04%). That leaves out 1 whose repeat hadn't ended.", "products_less_reactants": {"enthalpy_at_298_K_kJ_per_mol": {"ωB97M-V": 396.6, "PBE0-D3(BJ)": 382.8, "r²SCAN-D4": 379.8, "ωB97M(2)": 399.9, "CCSD(T)": 394.9}, "agreement": "The 5 values agree on its sign. They span 20 kJ/mol, or 5% of ωB97M-V's.", "its_parts_kJ_per_mol": {"ωB97M-V electronic energy": 410.3, "spin–orbit shift": 0.0, "PBE0-D3(BJ) zero-point energy": -19.1, "heating to 298 K": 5.4}, "PBE0-D3(BJ)_entropy_at_298_K_J_per_mol_K": 173, "ωB97M-V_Gibbs_energy_at_1_bar_kJ_per_mol": {"298 K": 345, "500 K": 311, "700 K": 278}, "D3(BJ)_dispersion's_part_of_PBE0's_value_kJ_per_mol": 10.0}, "the_broken_bond_in_PBE0-D3(BJ)": {"ligand": "NH2", "distances_Å": {"Zr–N": 2.056}, "bond_order": 1.02, "relaxed_force_constant_N_per_m": 280, "ligand's_intrinsic_charge_e": -0.36, "ligand's_Bader_charge_e": -0.62, "electronic_energy_to_part_the_unrelaxed_fragments_kJ_per_mol": 436, "their_relaxation_afterwards_kJ_per_mol": {"the rest": -38, "the ligand": -2}}, "ceilings_on_the_rate": {"method": "A rough ceiling, as no path was searched: the equilibrium constant, times the rate at which the two products would rejoin if every collision of hard spheres 5 Å across did so, and at most kT/h. A barrier to rejoining, a change of spin or the need to line up makes the real rate lower, perhaps by powers of ten. It's the forward rate alone, in the high-pressure limit, so a small molecule at a reactor's pressure can be far slower, and a surface far faster. The rates aren't checked against measurements, and an error of 10 kJ/mol changes one 8-fold at 300 °C. The methods share their entropies, whose error can be tenfold too, and isn't in the spread.", "200 °C": {"log10_of_the_rate_per_s": {"ωB97M-V": -24.8, "PBE0-D3(BJ)": -23.3, "r²SCAN-D4": -23.0, "ωB97M(2)": -25.2, "CCSD(T)": -24.6}, "spread_across_methods_in_powers_of_ten": 2.2, "in_ωB97M-V": {"set_by": "the products' parting", "ΔH_kJ_per_mol": 396, "log10_of_the_prefactor_of_exp(−ΔH/RT)_per_s": 18.9}}, "300 °C": {"log10_of_the_rate_per_s": {"ωB97M-V": -17.3, "PBE0-D3(BJ)": -16.0, "r²SCAN-D4": -15.7, "ωB97M(2)": -17.6, "CCSD(T)": -17.1}, "spread_across_methods_in_powers_of_ten": 1.8, "in_ωB97M-V": {"set_by": "the products' parting", "ΔH_kJ_per_mol": 395, "log10_of_the_prefactor_of_exp(−ΔH/RT)_per_s": 18.7}}, "400 °C": {"log10_of_the_rate_per_s": {"ωB97M-V": -12.0, "PBE0-D3(BJ)": -10.9, "r²SCAN-D4": -10.7, "ωB97M(2)": -12.2, "CCSD(T)": -11.9}, "spread_across_methods_in_powers_of_ten": 1.6, "in_ωB97M-V": {"set_by": "the products' parting", "ΔH_kJ_per_mol": 394, "log10_of_the_prefactor_of_exp(−ΔH/RT)_per_s": 18.5}}}, "species": [{"species": "Zr(MeCp)(NH2)3", "name": "triamido(methylcyclopentadienyl)zirconium", "formula": "C6H13N3Zr", "spin": "singlet", "starts_relaxed": {"by the learned potential": 32, "by DFT, until clearly higher": 3}, "in_PBE0-D3(BJ)": {"bonds_to_the_centre": [{"ligand": "MeCp", "count": 1, "binds": "by 5 of its 5 possible donor atoms", "distances_Å": {"Zr–C": [2.488, 2.52, 2.521, 2.582, 2.599]}, "sum_of_those_bonds'_orders": 1.08, "ligand's_intrinsic_charge_e": -0.35}, {"ligand": "NH2", "count": 3, "distances_Å": {"Zr–N": 2.056}, "bond_order": 1.02, "relaxed_force_constant_N_per_m": 280, "ligand's_intrinsic_charge_e": -0.36}], "angles_degrees": {"MeCp–Zr–N": [109, 126], "N–Zr–N": [100, 113]}, "centre's_charge_e": {"intrinsic": 1.43, "Bader": 2.38}, "dipole_moment_D": 0.46, "highest_filled_level_eV": -6.51, "orbital_gap_eV": 6.21, "zero_point_energy_kJ_per_mol": 488.4, "entropy_at_298_K_J_per_mol_K": 482, "strongest_harmonic_infrared_bands_[cm⁻¹,km/mol]": [[463, 163], [596, 138], [612, 240], [810, 106], [1536, 107]], "atoms_Å": "Zr 0.000 0.000 0.000; C -1.905 -1.289 -1.031; C -2.036 -1.578 0.347; C -3.200 -1.231 1.211; C -0.894 -2.311 0.727; C -0.071 -2.486 -0.407; C -0.700 -1.857 -1.502; H -2.612 -0.722 -1.620; H -2.890 -1.003 2.232; H -3.744 -0.371 0.817; H -3.906 -2.064 1.258; H -0.679 -2.663 1.725; H 0.880 -2.996 -0.430; H -0.322 -1.800 -2.511; N 0.911 1.176 -1.419; H 1.844 1.041 -1.783; H 0.456 1.887 -1.974; N -1.287 1.370 0.830; H -2.239 1.276 1.147; H -0.950 2.282 1.111; N 1.607 -0.414 1.213; H 2.220 0.322 1.538; H 1.872 -1.270 1.674"}}, {"species": "Zr(MeCp)(NH2)2", "name": "diamido(methylcyclopentadienyl)zirconium", "formula": "C6H11N2Zr", "spin": "doublet", "⟨S²⟩_in_ωB97M-V": 0.752, "starts_relaxed": {"by the learned potential": 32, "by DFT, until clearly higher": 3}, "in_PBE0-D3(BJ)": {"bonds_to_the_centre": [{"ligand": "MeCp", "count": 1, "binds": "by 5 of its 5 possible donor atoms", "distances_Å": {"Zr–C": [2.46, 2.48, 2.486, 2.551, 2.566]}, "sum_of_those_bonds'_orders": 1.2, "ligand's_intrinsic_charge_e": -0.38}, {"ligand": "NH2", "count": 1, "distances_Å": {"Zr–N": 2.059}, "bond_order": 1.01, "relaxed_force_constant_N_per_m": 273, "ligand's_intrinsic_charge_e": -0.38}, {"ligand": "NH2", "count": 1, "distances_Å": {"Zr–N": 2.048}, "bond_order": 1.05, "relaxed_force_constant_N_per_m": 266, "ligand's_intrinsic_charge_e": -0.36}], "angles_degrees": {"MeCp–Zr–N": [114, 128], "N–Zr–N": [118]}, "centre's_charge_e": {"intrinsic": 1.12, "Bader": 1.89}, "centre's_intrinsic_spin_population": 1.0, "dipole_moment_D": 0.49, "highest_filled_level_eV": -4.0, "orbital_gap_eV": 3.14, "zero_point_energy_kJ_per_mol": 418.9, "entropy_at_298_K_J_per_mol_K": 460, "strongest_harmonic_infrared_bands_[cm⁻¹,km/mol]": [[468, 69], [476, 121], [587, 93], [615, 129], [1539, 94]], "atoms_Å": "Zr 0.000 0.000 0.000; C -2.486 0.171 0.544; C -2.069 -1.056 1.090; C -2.567 -2.410 0.710; C -1.100 -0.770 2.085; C -0.964 0.638 2.172; C -1.803 1.224 1.198; H -3.196 0.288 -0.262; H -3.019 -2.404 -0.282; H -1.762 -3.147 0.710; H -3.330 -2.752 1.415; H -0.609 -1.499 2.712; H -0.303 1.169 2.842; H -1.934 2.279 1.015; N 1.867 0.841 0.218; H 2.220 1.398 0.983; H 2.618 0.758 -0.456; N -0.387 -1.042 -1.721; H 0.307 -1.141 -2.453; H -1.216 -1.529 -2.025"}}, {"species": "NH2", "name": "aminyl radical", "formula": "H2N", "smiles": "[NH2]", "spin": "doublet", "⟨S²⟩_in_ωB97M-V": 0.753}], "run_times": ["search over shapes, conformers and spins, with the learned potential OrbMol-v2, 3 runs (3 to 23 atoms): 13 to 272 s each on 4 vCPUs (AMD EPYC).", "PBE0-D3(BJ) relaxations and vibrations, in the DFT code, 2 runs (20 to 23 atoms): 775 to 1,149 s each on 8 vCPUs (AMD EPYC).", "single points in four functionals, with PBE0's charges and bond orders, in the DFT code, 2 runs (20 to 23 atoms): 201 to 355 s each on 8 vCPUs (AMD EPYC).", "PBE0-D3(BJ) relaxations and vibrations, in the DFT code (3 atoms): 11 s on 4 vCPUs (AMD EPYC).", "single points in four functionals, with PBE0's charges and bond orders, in the DFT code (3 atoms): 13 s on 4 vCPUs (AMD EPYC).", "PBE0 single points without and with spin–orbit coupling, in the DFT code, 2 runs (20 to 23 atoms): 29 to 162 s each on 8 vCPUs (AMD EPYC).", "CCSD(T) in a triple-zeta basis, and MP2 in a quadruple-zeta one, in the DFT code, 2 runs (20 to 23 atoms): 30 to 83 s each on one H200.", "PBE0 single points without and with spin–orbit coupling, in the DFT code (3 atoms): 6 s on 4 vCPUs (AMD EPYC).", "CCSD(T) in a triple-zeta basis, and MP2 in a quadruple-zeta one, in the DFT code (3 atoms): 6 s on 4 vCPUs (AMD EPYC).", "PBE0-D3(BJ) single points of the two unrelaxed fragments, in the DFT code (20 atoms): 23 s on 8 vCPUs (AMD EPYC)."]}